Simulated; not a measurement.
{"formula": "Ba2ZnF6", "space_group": "P2_1/c", "property": "relaxed structure and formation energy", "method": {"name": "r²SCAN", "program": "dft", "known_error": "On oxides and halides in our tests, it missed measured formation enthalpies by 0.07 eV per atom and volumes by 1% on average. Its competing phases and elements may have used any of our builds. Put on one zero, their energies agreed within 0.13 meV per atom in nine of ten, but about one magnetic run in fifty ended in another state."}, "notes": ["A learned potential took the relaxation's first steps, and DFT finished it. No distortion of lower symmetry was looked for, except any that an order of spins or orbitals brings, so the crystal may be unstable against one.", "The hull is built from a list of measured and predicted phases of these elements, in the same method. Most of those were relaxed by a learned potential and then loosely by DFT, which in a few left the potential's cell as it was.", "A label such as F1 counts that element's sites, in the structure's order.", "The formation energy is relative to bcc Ba, hcp Zn and F₂ molecules.", "The gap of a halide in r²SCAN is typically 25 to 35% too narrow, by our tests."], "structure": {"cell": {"a": 5.506, "b": 6.912, "c": 9.423, "beta": 121.16}, "sites": [["Ba", "4e", 0.2837, 0.0974, 0.7356], ["Zn", "2a", 0, 0, 0], ["F", "4e", 0.1484, 0.0366, 0.2415], ["F", "4e", 0.1956, 0.7296, 0.057], ["F", "4e", 0.3483, 0.1436, 0.0388]], "relaxed_in": "r²SCAN", "before_relaxation": {"source": "a calculated one from the Alexandria database", "space_group": "P2_1/c", "cell": {"a": 5.73, "b": 6.956, "c": 9.661, "beta": 122.18}, "sites": [["Ba", "4e", 0.28, 0.0989, 0.7397], ["Zn", "2a", 0, 0, 0], ["F", "4e", 0.1344, 0.0385, 0.2382], ["F", "4e", 0.1974, 0.7252, 0.06], ["F", "4e", 0.3465, 0.1442, 0.0433]]}}, "values": {"formation_energy_eV_per_atom": -3.628, "energy_above_hull_meV_per_atom": 41, "cohesive_energy_eV_per_atom": 4.83, "band_gap_eV": 6.16, "gap_is_direct": true, "least_direct_gap_eV": 6.16, "density_g_per_cm3": 4.91, "volume_Å3_per_atom": 17.05, "magnetic_order": "none", "dimensions_of_bonding": 3, "is_polar": false, "nearest_neighbours_Å": {"Zn–F": 2.0, "Ba–F": 2.63}, "neighbours": {"Ba": "9 F (8 at 2.63 to 2.81 and 1 at 3.16 Å)", "Zn": "6 F (2 at 2.00, 2 at 2.02 and 2 at 2.08 Å) [ZnF₆ octahedron, angles 86 to 94°]", "F1": "1 Zn at 2.00 Å and 3 Ba (1 at 2.65, 1 at 2.66 and 1 at 3.16 Å)", "F2": "1 Zn at 2.08 Å and 3 Ba (1 at 2.71, 1 at 2.77 and 1 at 2.81 Å)", "F3": "1 Zn at 2.02 Å and 3 Ba (1 at 2.63, 1 at 2.71 and 1 at 2.73 Å)"}, "shortest_distances_of_other_pairs_Å": {"Ba–Zn": 3.39}, "lowest_mixture_of_other_formulas": [{"formula": "Ba6Zn7F26", "space_group": "C2/m", "share_of_atoms": 0.619, "formation_energy_eV_per_atom": -3.351, "structure_is_from": "the Materials Project"}, {"formula": "BaF2", "space_group": "Fm-3m", "share_of_atoms": 0.381, "formation_energy_eV_per_atom": -4.183, "structure_is_from": "the Materials Project"}], "energy_above_that_mixture_meV_per_atom": 40}, "notes_on_the_results": {"notes": ["Through its 9 F, Ba shares faces with 2 Ba and 2 Zn, edges with 2 Ba and 1 Zn, and corners with 8 Ba and 1 Zn. Through its 6 F, Zn shares faces with 4 Ba, edges with 2 Ba, and corners with 2 Ba.", "The crystal lies 41 meV per atom above another structure of this formula, one built by analogy with a form of Ba₂CuF₆, in space group Cmce. That structure has a formation energy of −3.669 eV per atom and 15.1 Å³ per atom, and is listed with 18 atoms in its primitive cell. On its own mesh of k-points, that structure's gap is 5.8 eV in r²SCAN.", "Another structure of this formula, one from the Materials Project in space group I4/mmm, lies 36 meV per atom below the crystal.", "No moments survive from a start with parallel spins.", "The band gap is direct, at Γ."]}, "run_times": {"relaxation_and_ground_state": ["The learned potential PET-MAD, first guess at the structure, which DFT may not use (18 atoms): 16 s on 4 vCPUs (AMD EPYC).", "r²SCAN single point (18 atoms, 36 k-points, spin-polarised): 39 s on 4 vCPUs (Intel Xeon).", "r²SCAN single point (18 atoms, 126 k-points): 5 s on 16 vCPUs (AMD EPYC).", "r²SCAN relaxation (18 atoms, 36 k-points, 4 steps): 4 s on 16 vCPUs (AMD EPYC).", "r²SCAN single point with band energies (18 atoms, 36 k-points, bands at 90 k-points): 14 s on 16 vCPUs (Intel Xeon).", "r²SCAN single point with band energies (18 atoms, 36 k-points, bands at 5 k-points): 13 s on 4 vCPUs (Intel Xeon).", "Together these used 11 vCPU-minutes."]}}